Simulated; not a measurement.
{"formula": "MgPd12Al3", "space_group": "P4/mmm", "property": "optical response and colour of a metal", "method": {"name": "r²SCAN", "program": "dft", "known_error": "In our tests on 21 metals, its reflectance near 633 nm missed the measured one by 4 percentage points in the median, but by 19 to 28 in copper, TiN and AuAl₂, and in an earlier test by 38 in VN."}, "notes": ["The spectrum is that of independent particles, without local fields or spin–orbit coupling. The free electrons' damping isn't calculated, but taken as 0.1 eV. The transitions between bands are smeared by 0.1 eV, and their lifetimes, which would smooth peaks and dips, are left out.", "A reflectance is a flat surface's at normal incidence, and the colour is that of its mirror reflection in daylight. They and ε are means over polarisations. The film is free-standing and has that mean ε, and the sunlight is AM1.5G. The sphere is far smaller than the wavelength, and a value for a range is a mean over photon energy.", "The lowest plasmon is taken as the first energy at which ε₁ rises through zero with an ε₂ under 2, or under 5 if that zero is sharp."], "values": {"unscreened_plasma_energy_of_free_electrons_eV": 4.85, "least_unscreened_plasma_energy_over_polarisations_eV": 4.38, "polarisation_of_plasmon_and_onset": "across c", "lowest_plasmon_eV": null, "interband_onset_eV": null, "reflectance_percent": {"450 nm": 61, "550 nm": 64, "633 nm": 61, "650 nm": 60}, "permittivity_at_633_nm": {"ε1": -2.6, "ε2": 28}, "interband_ε2": {"0.5 eV": 65, "0.75 eV": 38, "1 eV": 29, "1.25 eV": 23, "1.5 eV": 22, "2 eV": 28, "3 eV": 12, "5 eV": 5.5}, "plasmonic_quality_−ε1/ε2_at_633_nm": 0.09, "colour_CIELAB": {"L*": 84, "a*": -2, "b*": 2, "C*": 3}, "sunlight_absorbed_by_an_opaque_piece_percent": 35, "daylight_through_a_10_nm_film_percent": 18, "width_of_hyperbolic_range_eV": 0.0, "absorption_of_a_small_sphere_in_water_um2_per_um3": {"400 to 700 nm": 14, "700 to 1350 nm": 5.4}, "mean_interband_ε2_from_800_to_2500_nm": 32}, "structure": {"cell": {"a": 3.897, "c": 15.465}, "sites": [["Mg", "1a", 0, 0, 0], ["Pd", "1c", 0.5, 0.5, 0], ["Pd", "1d", 0.5, 0.5, 0.5], ["Pd", "2h", 0.5, 0.5, 0.2529], ["Pd", "4i", 0, 0.5, 0.1302], ["Pd", "4i", 0, 0.5, 0.3762], ["Al", "1b", 0, 0, 0.5], ["Al", "2g", 0, 0, 0.2515]], "relaxed_in": "r²SCAN", "starting_structure": "a calculated one from the Alexandria database"}, "ground_state": {"method": "r²SCAN", "program": "dft", "energy_above_hull_meV_per_atom": 40, "magnetic_order": "none"}, "notes_on_the_results": {"notes": ["The free electrons' plasma energy is 4.85 eV (5.1 across c and 4.4 along c). The plasmon is given for light polarised across c, where the crystal conducts best. That polarisation's ε₁ first rises through zero at 1.51 eV, but with an ε₂ of 23 that is too damped to count as a plasmon. That polarisation has no plasmon up to 24 eV.", "Up to 8 eV, the mean ε₂ of the transitions between bands has a local peak of 28 at 2.0 eV. For light polarised across c, the ε₂ of the transitions between bands is already over 1 at 0.3 eV, the lowest energy that is looked at, so no onset is given.", "The absorption of a small sphere of it in water has no strong, clear peak between 0.5 and 5 eV, but rises to 85 μm² per μm³ by 5 eV. The sphere's plasmon needs ε₁ near −3.5 and a small ε₂.", "From 1.51 eV to 1.80 eV, ε₁ is negative for one polarisation and positive for another. But to count as hyperbolic it has to be larger in size than ε₂ in both, and no such range is 0.05 eV wide. Within that stretch it comes nearest at 1.58 eV, where ε is 1.5 + 24i across c and −1.4 + 23i along c."]}, "run_times": {"this_property": ["r²SCAN single point with independent-particle optics (16 atoms, 256 k-points, 128-point k-mesh for the optics, 252 bands, k·p interpolation between the k-points): 5.5 min on 4 vCPUs (Intel Xeon)."]}}